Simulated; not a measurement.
{"formula": "NaIrF6", "space_group": "R-3", "property": "magnetic ground state among collinear orders", "method": {"name": "r²SCAN", "program": "dft", "known_error": "On insulators without a U in our tests, it told rightly whether a magnet has a net moment or is an antiferromagnet in 124 of 135, missed measured ordered moments by 0.4 μB on average, and gave an order to 9 of 22 that really have none. Its competing phases and elements may have used any of our builds. Put on one zero, their energies agreed within 0.13 meV per atom in nine of ten, but about one magnetic run in fifty ended in another state."}, "notes": ["The moments are spins alone, and a site's is that within a sphere whose radius is about 0.4 of its atom's shortest bond. That holds only a third to three quarters of a 4d or 5d ion's spin.", "The values with spin–orbit coupling rest on a further run, with no atom moved and the spins started along c. All the others leave it out.", "The magnetic orders were compared without spin–orbit coupling, which is strong on Ir, and can change which is lowest.", "The nearest spins form triangles, whose three spins can't all be opposed. So a non-collinear order, which this search leaves out, may be lower."], "caution": "Some of these results are doubtful; see the notes after them.", "structure": {"cell": {"a": 5.196, "c": 14.889}, "sites": [["Na", "3a", 0, 0, 0], ["Ir", "3b", 0, 0, 0.5], ["F", "18f", 0.037, 0.3751, 0.2413]], "relaxed_in": "r²SCAN", "starting_structure": "a calculated one, made by putting other elements into a structure from the Materials Project or the Crystallography Open Database and relaxing it with the learned potential PET-OMat"}, "values": {"magnetic_order": "antiferromagnetic", "kind_of_order_is_decided_in_this_method": false, "net_moment_μB_per_formula_unit": 0.0, "site_moments_μB": {"Ir": [0.91, -0.91], "F": [0.11, -0.11, 0.08, -0.08]}, "with_spin_orbit": {"sizes_of_spin_moments_μB": {"Ir": 0.79}}, "without_it_on_the_same_k_points": {"sizes_of_spin_moments_μB": {"Ir": 0.91}}, "list_of_orders_from_another_structure_or_filling": [{"order": "the ground state's order (spins opposed in none of the Ir–Ir pairs at 5.16 Å, all at 5.21 Å and 2/3 at 5.80 Å)", "energy_meV_per_magnetic_atom": -0.6}, {"order": "spins opposed in none of the Ir–Ir pairs at 5.16 Å, none at 5.21 Å and all at 5.80 Å", "energy_meV_per_magnetic_atom": -0.3}, {"order": "spins opposed in all of the Ir–Ir pairs at 5.16 Å, half at 5.21 Å and 2/3 at 5.80 Å", "energy_meV_per_magnetic_atom": -0.2}, {"order": "parallel spins", "energy_meV_per_magnetic_atom": 0}]}, "ground_state": {"method": "r²SCAN", "program": "dft", "energy_above_hull_meV_per_atom": 0}, "notes_on_the_results": {"notes": ["By their coarse meshes of k-points, the list's energies can be several meV off.", "The runs in the list of orders had another structure, spin state or filling of the orbitals than the ground state, so their energies don't measure the coupling of its spins.", "The lowest orders that were compared lie within 1 meV per magnetic atom of each other, so in this method the crystal would order only below about 10 K, if at all, unless other pairs of spins couple more strongly.", "The magnetic order is undecided, since the lowest states are too close to rank with confidence. One of them has a net moment of 2.0 μB per formula unit, and the values are for another. Spins are opposed in 2/3 of the Ir–Ir pairs at 5.20 Å and in 2/3 at 5.80 Å. The spins form alternating (012) layers, 3.9 Å apart.", "This is the lowest state found from 13 collinear starts. The list's distances and energies, per Ir, are from rougher runs with fewer k-points, on one structure close to the final one. With the two compared states relaxed and with the full k-points, this state lies 0.6 meV per Ir below parallel spins. In the rougher runs, an opposed order at −0.6 meV per Ir has a gap in r²SCAN that is 0.13 eV wider than parallel spins'.", "Parallel spins gain 89 meV per Ir on leaving the crystal's symmetry, under which the electrons share a degenerate level's orbitals equally. That comes from filling some of those orbitals rather than others, together with the distortion, and mostly from the filling if the atoms hardly move. The comparison of the orders allows for it.", "A distortion to a lower symmetry strains the crystal by up to 0.8% and shifts atoms by up to 0.03 Å, which is averaged out in the structure that is given. Before that averaging, Ir has 6 F (4 at 1.88 and 2 at 1.90 Å).", "Without a U, the gap in r²SCAN of a compound with moments on an open d shell can be several times too narrow.", "By the formula's charges, its Ir has four 5d electrons, and in an octahedron spin–orbit coupling usually leaves such an ion with no moment (J = 0). So the real crystal may well have no moments on Ir, and no order of them. In our tests K₂OsBr₆ and Ba₂YIrO₆ kept their moments even with the coupling, though both are really non-magnetic (Warzanowski et al., doi:10.1103/PhysRevB.108.125120, 2023; and Hammerath et al., arXiv:1707.06027, 2017)."]}}